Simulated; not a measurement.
{"formula": "RbAmO2", "space_group": "R-3m", "property": "effective masses", "method": {"name": "r²SCAN without spin–orbit coupling or phonons, as the bare bands' conductivity masses, averaged over each edge's carriers at 300 K", "program": "The DFT code and BoltzTraP2 26.3.1", "known_error": "Our tests don't cover masses that fail their checks, or that are from a gap under 0.1 eV."}, "notes": ["Carrier masses, by BoltzTraP2 on the DFT code's bands in r²SCAN without spin–orbit coupling, whose gap is 0.07 eV. They are averaged over the carriers in all of a band edge's valleys at 300 K, with one relaxation time. Below, k is in the reciprocal axes of the conventional cell. The figures in these notes are only a guide, and aren't given as values.", "In reality an actinide's 5f bands are much changed by spin–orbit coupling and by correlation, which are left out, so the figures for any edge that is made of them are only a rough guide.", "The remaining notes are on the crystal's structure and ground state.", "Nearly all the compounds of Am from which the hull is built are copies of like elements' compounds, so a missing competing phase is likelier than usual.", "A partly filled 5f shell has several states in r²SCAN, and a calculation can end in one that is up to 0.1 eV per atom above the lowest, with another gap and another ranking of the magnetic orders. In our tests against measurement, r²SCAN bound trivalent americium too weakly, by about 0.8 eV for each Am atom, and tetravalent by 0.4. So it can make americium divalent where it really isn't.", "The ground state's moments on americium are the spins alone, without the orbital moments that spin–orbit coupling brings. In trivalent americium, the usual kind, the orbital moment cancels the spin, so americium may really have no moment.", "r²SCAN puts the filled 5f levels of americium too high and the empty ones too low, so the real gap may be much wider than r²SCAN's, as it was by 1.5 to 2 eV in our tests of three dioxides.", "r²SCAN can choose the wrong magnetic order, or give one to a crystal that really has none."], "caution": "Some of these results are doubtful; see the notes after them.", "structure": {"cell": {"a": 3.631, "c": 19.381}, "sites": [["Rb", "3a", 0, 0, 0], ["Am", "3b", 0, 0, 0.5], ["O", "6c", 0, 0, 0.2258]], "relaxed_in": "r²SCAN", "starting_structure": "a guess, made by putting other elements into another crystal's structure, with its cell estimated from like compounds, by learned potentials and a fit to DFT's volumes"}, "values": {"electron_mass_mₑ": null, "hole_mass_mₑ": null}, "ground_state": {"method": "r²SCAN", "program": "dft", "energy_above_hull_meV_per_atom": 0, "magnetic_order": "ferromagnetic", "kind_of_order_is_decided_in_this_method": false}, "notes_on_the_results": {"notes": ["Electrons, whose edge lies at a point near k = (0.33, 0.33, 0.44): 3.97 mₑ in the ab plane and 20.5 along c, with a harmonic mean of 5.42. Their density-of-states mass, that of one band with both spins which would hold as many carriers as all their valleys do, is 8.83 mₑ. At the edge's own wavevector, the next band of its spin lies 2.44 eV higher. Among the states within 0.1 eV of the edge, that vertical distance falls to about 1.33 eV. The other spin's edge lies about 1.15 eV higher.", "Holes, whose edge lies at Γ: 1.09 mₑ in the ab plane and 40.4 along c, with a harmonic mean of 1.61. Their density-of-states mass, that of one band with both spins which would hold as many carriers as all their valleys do, is 2.46 mₑ. Two bands of one spin meet at the edge, to within 5 meV. The other spin's edge lies about 3.18 eV lower.", "With a gap under 0.1 eV the masses are unsure, since a slight error in the levels could close it, or change a light mass greatly.", "The remaining notes are on the crystal's structure and ground state.", "The magnetic order is undecided, since the lowest states are too close to rank with confidence."]}, "run_times": {"this_property": ["r²SCAN single point with band energies, 6 runs (4 atoms, 3,200 k-points, spin-polarised): from 14 s (bands at 1 k-point) to 33 s (bands at 292 k-points) on 16 vCPUs, summing to 2.7 min.", "BoltzTraP2, band interpolation and Boltzmann transport (4 atoms, 3 bands, 476 irreducible k-points): 9 s on 4 vCPUs (AMD EPYC).", "Together these used 44 vCPU-minutes."]}}